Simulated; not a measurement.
{"formula": "Nb2F5", "space_group": "Im-3m", "property": "refractive index and optical absorption", "method": {"name": "r²SCAN by independent particles, moved to HSE06's gap, without excitons, local fields, phonons or spin–orbit coupling", "program": "dft", "known_error": "We have no test on magnets, and in our tests on 54 other crystals with direct gaps over 1.2 eV, it missed the refractive index measured below the gap by 3% on average."}, "notes": ["In a magnet one shift for all transitions is crude, and those within an ion's own shell, which colour many such crystals, are missing.", "The onsets share the error of HSE06's gap. We have no test on such magnets, and in our tests on 44 magnetic insulators of 3d metals HSE06 missed the measured gap by 0.7 eV on average.", "The remaining notes are on the crystal's structure and ground state.", "r²SCAN can choose the wrong magnetic order, or give one to a crystal that really has none."], "caution": "Some of these results are doubtful; see the notes after them.", "values": {"refractive_index_at_long_wavelengths": 2.47, "electronic_permittivity": 6.08, "refractive_index_at_589_nm": 1.64, "abbe_number": null, "onset_of_direct_absorption_at_1_per_μm_eV": 1.84, "onset_above_band_gap_eV": 0.92, "onset_of_direct_absorption_at_10_per_μm_eV": 1.84, "direct_absorption_at_589_nm_per_μm": 0.81, "efficiency_of_an_ideal_solar_cell_0.5_μm_thick_by_direct_absorption_percent": 8.5}, "structure": {"cell": {"a": 8.202}, "sites": [["Nb", "12e", 0.2404, 0, 0], ["F", "6b", 0, 0.5, 0.5], ["F", "24h", 0, 0.2514, 0.2514]], "relaxed_in": "r²SCAN", "starting_structure": "a measured one from the Crystallography Open Database"}, "ground_state": {"method": "r²SCAN", "program": "dft", "energy_above_hull_meV_per_atom": 0, "magnetic_order": "ferromagnetic", "kind_of_order_is_decided_in_this_method": false}, "notes_on_the_results": {"notes": ["Every transition is moved up by 0.56 eV, which makes the least direct gap 1.84 eV, as in HSE06. The band gap in HSE06 is 0.92 eV, and without a phonon or the flip of a spin nothing is absorbed between the two.", "The transition across r²SCAN's least direct gap, at Γ, is weak: its Kane energy 2|p|²/m is 0.45 eV, as a mean over polarisations. That is summed over the 3 transitions within about 0.03 eV of the lowest. The first transition at that point whose mean Kane energy is 1 eV or more lies 2.50 eV higher. But absorption is strong just above that gap, so the transition across the least direct gap doesn't describe the edge.", "Up to 9 eV, the mean ε₂, smoothed, has 5 peaks, of which the lowest in energy and the most prominent are 1.2 at 2.6 eV, 13 at 3.9 eV, 9.6 at 5.3 eV and 3.5 at 6.6 eV.", "Light of 589 nm lies above the direct gap, so the index there is the real part of a complex one, which we haven't tested and which can change fast with the wavelength. The index doesn't rise from 656 nm to 486, where it is 4.18 and 2.60, so it has no Abbe number.", "Sunlight (AM1.5G) offers 51.9 mA/cm² above the band gap of 0.92 eV, of which a film 500 nm thick on a mirror, with no reflection at its front, absorbs 15.3 by direct transitions. With only the radiative loss of a perfect absorber with that gap, a film's efficiency would be 8.5%.", "The remaining notes are on the crystal's structure and ground state.", "In r²SCAN, a gap as narrow as this crystal's is often half the real one, or less."]}, "run_times": {"this_property": ["HSE06 single point with band energies (21 atoms, 3×3×3 k-mesh, bands at 2 k-points, spin-polarised): 48 s on 16 vCPUs (AMD EPYC).", "PBEsol+U single point (21 atoms, 2×2×2 k-mesh, spin-polarised): 4 s on 4 vCPUs (AMD EPYC 9R45).", "HSE06 single point (21 atoms, 3×3×3 k-mesh, spin-polarised): 36 s on 16 vCPUs (AMD EPYC).", "r²SCAN single point with independent-particle optics, 2 runs (21 atoms, 6×6×6 k-mesh, spin-polarised): 25 s (1 k-point for the optics, 57 empty bands) and 3.1 min (91 empty bands) on 16 vCPUs (AMD EPYC).", "Together these used 79 vCPU-minutes."]}}